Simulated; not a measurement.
{"property": "hyperfine couplings of a paramagnetic defect, as ESR and ENDOR would see them", "host": "bixbyite In₂O₃", "formula": "In2O3", "defect": "Mo on a site of In next to an interstitial F", "symbol": "Mo_In–F_i", "charge": 1, "spin_S": "1/2", "lies_on": "site 2 of In's 2 kinds (6 O at a mean 2.19 Å in the crystal)", "method": "Every coupling is calculated by DFT, and not measured, in the plane-wave PAW program VASP 6.6.1 (a patched build), with the tensors as in Szász, Hornos, Marsman and Gali (Phys. Rev. B 88, 075202). Each is under its method's name: the screened hybrid HSE06; DD-PBE0, an unscreened hybrid with a share of 1/ε∞ = 0.232 of exact exchange (with ε∞ from r²SCAN in our DFT code); the meta-GGA r²SCAN; or the GGA PBEsol. With less exact exchange a trapped carrier tends to spread further. The cell has 160 sites, on r²SCAN's lattice from our DFT code, with one mean-value k-point, a cutoff of 400 eV and the PAW files F, In_d, Mo_sv_GW and O. The starting structure and the spin came from an earlier search over sites, shapes and spins, in r²SCAN and HSE06 in our DFT code. HSE06 relaxed it at that spin, aiming at forces under 0.05 eV/Å. Each method was then made self-consistent at that one structure and spin, from HSE06's orbitals. To show the one k-point's error, which is probably smaller in the hybrids, PBEsol was also run on a 2×2×2 Monkhorst–Pack mesh. The contact term includes VASP's perturbative term for the core's polarisation at F, Mo and O, which VASP finds with a GGA's potential in every method. It leaves out the frozen core's polarisation at In. The calculation is scalar-relativistic, with no spin–orbit coupling, and so has no g shift and no orbital term. It has no vibrations either. Nuclear spins, moments and abundances are from EasySpin's table, after Stone (IAEA INDC(NDS)-0658 and 0650).", "lab_check": "For transition-metal guests' own nuclei, the method missed its check against 28 measured couplings: HSE06's median error in a coupling's size was 39%, with 8 within 30%. DD-PBE0's was 39%, r²SCAN's 51% and PBEsol's 48%. Even the 16 d³ and d⁵ ions of V to Fe, which have little orbital moment, were all too small in size in HSE06, by 30 to 57%. The 5 d⁷ and d⁸ ions of Co, Ni and Cu, whose orbital term is left out, were all too large, by 15 to 216%. For nuclei other than transition-metal guests' own, the method passed its check against 73 measured couplings of 45 centres: HSE06's median error in a coupling's size was 7%, with 65 within 30%. DD-PBE0's was 7%, r²SCAN's 10% and PBEsol's 19%. HSE06's median error in 16 measured quadrupole couplings' sizes was 8%, and 58 of 71 centres had the point group of their source's model. Signs weren't checked, and many of the measured values were read from abstracts or from others' tables. Another 8 measured centres have no finished calculation.", "known_error": "In tests in HSE06 on a few centres, the largest coupling of the atom with the most spin changed by up to 7% in a cell twice as large (5 centres, in SiC, AlN, Si₃N₄ and HfO₂), by up to 3% with a higher cutoff and finer grids (9 centres), and by under 1% when relaxed further (10). In the first two of those tests, weaker couplings changed by up to 11% and 6%. All of those were at the Γ point. For five more centres in smaller cells of InGaZnO₄, In₂O₃ and ZnO, three of them at a mean-value point, the higher cutoff and finer grids changed none by over 4%. In narrower gaps the spin reaches further, and the errors are larger: for Se⁺ in Si, in PBEsol, 512 sites on a mesh changed the nearest Si's coupling by about 20%, and a weaker one by over a factor of two. Each PAW file was tested on a few small radicals or free ions, against all-electron X2C in PySCF in the same functional, with the coupling's operator by our own code. Each isotope below has VASP's error in a for the worst test with s-like spin, and for the worst with pure p or d spin, whose a comes from polarisation alone, where there was such a test. Those errors are percentages of the all-electron HSE06 value, and a positive one lies on the side away from zero. With p or d spin, much of r²SCAN's and PBEsol's difference from HSE06 in a is this error in the core's treatment, so b and the atoms' spins compare the functionals more fairly. The field gradients weren't tested in that way. Quadrupole couplings of B, Zn, Ga, Ge and In may be somewhat off. Searching 61 defects again, with three times the random moves, found a lower state at 7 of their 183 stable charges (4%).", "definitions": "Couplings are for H = S·A·I, with the state's whole spin S, and include the sign of the isotope's magnetic moment. The isotropic part a is the contact term. The axial part b is half of the dipolar principal value of largest size, so an axial tensor has a + 2b along its axis and a − b across it. At g = 2, 28.0 MHz splits a line by 1 mT. Vzz is the electric field gradient's principal value of largest size, and η is |Vxx − Vyy|/|Vzz|. In the methods other than HSE06, b and Vzz are from the principal values whose axes lie nearest to HSE06's. An atom's spin is the net spin, in electrons, of all the space that is nearer to it than to any other atom, so a vacancy's is shared among its neighbours. The parts by angular momentum are those within its PAW sphere, which misses much of a diffuse orbital and can take in some of a neighbour's. Places are in Å from the defect's middle. They and the axes are in the Cartesian frame of the primitive cell below. A small v is a vacancy.", "notes": ["In PBEsol on the mesh a level is partly filled, or a filled one lies above an empty one, so there the state isn't a gapped ground state at this spin.", "Spin lies in the d shell of Mo. Except in high-spin d⁵ and octahedral d³, the missing orbital term can change its couplings by up to a factor of three, or even their sign."], "structure_in_HSE06": {"in_words": "One Mo lies on a 6-fold site of In, with 6 O at 1.85 to 2.18 Å and 1 F at 2.07 Å. One F lies between the sites, with 1 Mo at 2.07 Å, 2 In at 2.21 to 2.37 Å and 6 O at 2.30 to 2.82 Å. Those two atoms are 2.07 Å apart. Of the host's other atoms, these have drawn apart: O–In from 2.21 to 3.08 Å.", "atoms_as_element_x_y_z_spin": ["Mo 0.62 -0.76 -0.32 0.83", "F -0.62 0.76 0.32 0.02", "O -0.49 -0.36 -1.75 0.00", "O -0.73 -1.75 0.67 0.05", "O 1.50 0.30 1.09 0.00", "O 1.40 -2.08 -1.77 0.02", "O 1.85 -2.18 0.76 0.01", "O 1.88 0.57 -1.49 0.02", "In -2.30 1.85 -0.61 0.00", "In 0.26 2.06 2.10 0.00", "O -1.33 3.05 0.85 0.00", "O -3.24 0.64 0.86 0.00", "O -0.75 0.53 3.13 0.00", "In -2.19 -0.76 2.16 0.00", "O -0.82 2.79 -1.90 0.00"]}, "spin_on_all_atoms_by_element": {"HSE06": {"F": 0.02, "In": 0.03, "Mo": 0.83, "O": 0.12}, "DD-PBE0": {"F": 0.02, "In": 0.03, "Mo": 0.83, "O": 0.12}, "r²SCAN": {"F": 0.02, "In": 0.04, "Mo": 0.81, "O": 0.13}, "PBEsol": {"F": 0.02, "In": 0.07, "Mo": 0.72, "O": 0.19}, "PBEsol on the mesh": {"F": 0.02, "In": 0.12, "Mo": 0.63, "O": 0.24}}, "isotopes": {"⁹⁵Mo": {"I": "5/2", "γ/2π_MHz/T": -2.788, "Q_barn": -0.022, "natural_abundance_percent": 15.92, "tests_on_radicals": {"with pure d spin": {"all_electron_a_in_HSE06_MHz": 182, "VASP's_error_percent": {"HSE06": -7, "r²SCAN": -14, "PBEsol": -7}}}}, "¹⁹F": {"I": "1/2", "γ/2π_MHz/T": 40.078, "natural_abundance_percent": 100.0, "tests_on_radicals": {"with s-like spin": {"all_electron_a_in_HSE06_MHz": 999, "VASP's_error_percent": {"HSE06": -1, "r²SCAN": 7, "PBEsol": 0}}, "with pure p spin": {"all_electron_a_in_HSE06_MHz": 153, "VASP's_error_percent": {"HSE06": 32, "r²SCAN": 205, "PBEsol": 59}}, "VASP's_error_in_b_in_HSE06_percent": 1}}, "¹¹⁵In": {"I": "9/2", "γ/2π_MHz/T": 9.386, "Q_barn": 0.77, "natural_abundance_percent": 95.71, "tests_on_radicals": {"with s-like spin": {"all_electron_a_in_HSE06_MHz": 3007, "VASP's_error_percent": {"HSE06": -3, "r²SCAN": 0, "PBEsol": 1}}, "with pure p spin": {"all_electron_a_in_HSE06_MHz": -489, "VASP's_error_percent": {"HSE06": -3, "r²SCAN": 2, "PBEsol": -2}}, "VASP's_error_in_b_in_HSE06_percent": 0}}, "¹⁷O": {"I": "5/2", "γ/2π_MHz/T": -5.774, "Q_barn": -0.0256, "natural_abundance_percent": 0.038, "tests_on_radicals": {"with s-like spin": {"all_electron_a_in_HSE06_MHz": -275, "VASP's_error_percent": {"HSE06": 3, "r²SCAN": 15, "PBEsol": 6}}, "with pure p spin": {"all_electron_a_in_HSE06_MHz": -58.8, "VASP's_error_percent": {"HSE06": 5, "r²SCAN": 69, "PBEsol": 19}}, "VASP's_error_in_b_in_HSE06_percent": 2}}}, "about_the_shells": "No symmetry was imposed on the runs. The approximate point group has those of the crystal's operations that keep the nearby atoms within 0.07 Å (0.2 Å in a flexible network, if its bonds match), and the main spins and their couplings within 15%, in HSE06 or on a mesh if one was run. Spins and tensors are averaged over it, since the supercell and its k-point often have less symmetry than the defect. Where they split like nuclei by more than that, the group found is too low. A shell is the nuclei of one element that lie about as far from the defect's middle and whose principal values match within about 5% of the largest, by symmetry or by chance. Its values are their mean, and its place, neighbours and axis are those of one of them. Only the defect's own atoms, those with the most spin and the most strongly coupled are given, and none that lies nearly as close to the defect's image in the next cell. The values are for one frozen structure, whose spin can be gathered on fewer atoms than ESR finds. A real centre that hops or tunnels between like distortions shows their average, and one on another of the host's sites may differ.", "approximate_point_group": "C1", "shells": [{"nucleus": "⁹⁵Mo", "count": 1, "role": "the defect's own and the one with the most spin in HSE06", "place_Å": "0.62 -0.76 -0.32", "neighbours": "6 O at 1.85 to 2.18 Å and 1 F at 2.07 Å", "spin_on_each_atom": {"HSE06": 0.83, "DD-PBE0": 0.826, "r²SCAN": 0.813, "PBEsol": 0.723, "PBEsol on the mesh": 0.628}, "spin_in_its_sphere_in_HSE06": {"s": 0.003, "p": 0.001, "d": 0.767, "f": 0.001}, "isotropic_a_MHz": {"HSE06": 98.9, "DD-PBE0": 101, "r²SCAN": 90.5, "PBEsol": 61.4, "PBEsol on the mesh": 52.7}, "core's_part_of_a_in_HSE06_MHz": 19.4, "axial_b_MHz": {"HSE06": 34.9, "DD-PBE0": 34.8, "r²SCAN": 31.8, "PBEsol": 31.1, "PBEsol on the mesh": 26.8}, "principal_values_in_HSE06_MHz": [169, 66.2, 61.6], "axis_of_b_in_HSE06": "0.22 0.10 0.97", "quadrupole_coupling_eQVzz/h_MHz": {"HSE06": -4.88, "DD-PBE0": -4.86, "r²SCAN": -4.71, "PBEsol": -4.57, "PBEsol on the mesh": -4.19}, "η_in_HSE06": 0.48}, {"nucleus": "¹⁹F", "count": 1, "role": "the defect's own", "place_Å": "-0.62 0.76 0.32", "from_the_nearest_atom_with_the_most_spin_Å": 2.07, "neighbours": "1 Mo at 2.07 Å, 2 In at 2.21 to 2.37 Å and 2 O at 2.30 to 2.36 Å", "spin_on_each_atom": {"HSE06": 0.018, "DD-PBE0": 0.019, "r²SCAN": 0.02, "PBEsol": 0.02, "PBEsol on the mesh": 0.018}, "spin_in_its_sphere_in_HSE06": {"p": 0.003}, "isotropic_a_MHz": {"HSE06": 7.87, "DD-PBE0": 8.12, "r²SCAN": 20.8, "PBEsol": 8.77, "PBEsol on the mesh": 15.0}, "core's_part_of_a_in_HSE06_MHz": -5.07, "axial_b_MHz": {"HSE06": 21.6, "DD-PBE0": 21.6, "r²SCAN": 20.3, "PBEsol": 21.0, "PBEsol on the mesh": 19.2}, "principal_values_in_HSE06_MHz": [51.1, -20.8, -6.75], "axis_of_b_in_HSE06": "0.53 0.72 -0.45"}, {"nucleus": "¹¹⁵In", "count": 1, "place_Å": "2.89 -0.81 -2.89", "from_the_nearest_atom_with_the_most_spin_Å": 3.42, "neighbours": "6 O at 2.16 to 2.25 Å", "spin_on_each_atom": {"HSE06": 0.006, "DD-PBE0": 0.006, "r²SCAN": 0.007, "PBEsol": 0.011, "PBEsol on the mesh": 0.009}, "spin_in_its_sphere_in_HSE06": {"s": 0.005, "p": 0.002}, "isotropic_a_MHz": {"HSE06": 143, "DD-PBE0": 146, "r²SCAN": 189, "PBEsol": 294, "PBEsol on the mesh": 238}, "axial_b_MHz": {"HSE06": 2.24, "DD-PBE0": 2.27, "r²SCAN": 2.19, "PBEsol": 2.52, "PBEsol on the mesh": 2.12}, "principal_values_in_HSE06_MHz": [148, 141, 141], "axis_of_b_in_HSE06": "-0.62 0.09 0.78", "quadrupole_coupling_eQVzz/h_MHz": {"HSE06": 172, "DD-PBE0": 171, "r²SCAN": 161, "PBEsol": 164, "PBEsol on the mesh": 164}, "η_in_HSE06": 0.25}, {"nucleus": "¹¹⁵In", "count": 1, "place_Å": "2.95 -0.87 2.17", "from_the_nearest_atom_with_the_most_spin_Å": 3.42, "neighbours": "6 O at 2.13 to 2.22 Å", "spin_on_each_atom": {"HSE06": 0.005, "DD-PBE0": 0.005, "r²SCAN": 0.007, "PBEsol": 0.01, "PBEsol on the mesh": 0.008}, "spin_in_its_sphere_in_HSE06": {"s": 0.005, "p": 0.002}, "isotropic_a_MHz": {"HSE06": 133, "DD-PBE0": 135, "r²SCAN": 174, "PBEsol": 278, "PBEsol on the mesh": 226}, "axial_b_MHz": {"HSE06": 2.04, "DD-PBE0": 2.05, "r²SCAN": 1.92, "PBEsol": 1.97, "PBEsol on the mesh": 1.68}, "principal_values_in_HSE06_MHz": [137, 131, 131], "axis_of_b_in_HSE06": "0.71 -0.07 0.71", "quadrupole_coupling_eQVzz/h_MHz": {"HSE06": 192, "DD-PBE0": 191, "r²SCAN": 181, "PBEsol": 184, "PBEsol on the mesh": 184}, "η_in_HSE06": 0.46}, {"nucleus": "¹¹⁵In", "count": 1, "place_Å": "0.36 -3.03 2.19", "from_the_nearest_atom_with_the_most_spin_Å": 3.39, "neighbours": "6 O at 2.11 to 2.27 Å", "spin_on_each_atom": {"HSE06": 0.005, "DD-PBE0": 0.005, "r²SCAN": 0.006, "PBEsol": 0.006, "PBEsol on the mesh": 0.007}, "spin_in_its_sphere_in_HSE06": {"s": 0.004, "p": 0.003}, "isotropic_a_MHz": {"HSE06": 107, "DD-PBE0": 109, "r²SCAN": 137, "PBEsol": 127, "PBEsol on the mesh": 162}, "axial_b_MHz": {"HSE06": 3.32, "DD-PBE0": 3.37, "r²SCAN": 3.43, "PBEsol": 3.86, "PBEsol on the mesh": 3.39}, "principal_values_in_HSE06_MHz": [114, 104, 103], "axis_of_b_in_HSE06": "0.00 -0.48 0.88", "quadrupole_coupling_eQVzz/h_MHz": {"HSE06": 122, "DD-PBE0": 122, "r²SCAN": 117, "PBEsol": 118, "PBEsol on the mesh": 120}, "η_in_HSE06": 0.78}, {"nucleus": "¹¹⁵In", "count": 1, "place_Å": "0.35 1.36 -2.93", "from_the_nearest_atom_with_the_most_spin_Å": 3.37, "neighbours": "6 O at 2.12 to 2.25 Å", "spin_on_each_atom": {"HSE06": 0.005, "DD-PBE0": 0.005, "r²SCAN": 0.005, "PBEsol": 0.006, "PBEsol on the mesh": 0.006}, "spin_in_its_sphere_in_HSE06": {"s": 0.004, "p": 0.002}, "isotropic_a_MHz": {"HSE06": 100, "DD-PBE0": 102, "r²SCAN": 127, "PBEsol": 133, "PBEsol on the mesh": 153}, "axial_b_MHz": {"HSE06": 2.4, "DD-PBE0": 2.43, "r²SCAN": 2.35, "PBEsol": 2.41, "PBEsol on the mesh": 2.16}, "principal_values_in_HSE06_MHz": [105, 98.1, 97.8], "axis_of_b_in_HSE06": "0.10 -0.67 0.74", "quadrupole_coupling_eQVzz/h_MHz": {"HSE06": 130, "DD-PBE0": 129, "r²SCAN": 124, "PBEsol": 126, "PBEsol on the mesh": 128}, "η_in_HSE06": 0.58}, {"nucleus": "¹¹⁵In", "count": 1, "place_Å": "-2.19 -0.76 2.16", "from_the_nearest_atom_with_the_most_spin_Å": 3.75, "neighbours": "6 O at 2.17 to 2.31 Å", "spin_on_each_atom": {"HSE06": 0.004, "DD-PBE0": 0.004, "r²SCAN": 0.005, "PBEsol": 0.008, "PBEsol on the mesh": 0.007}, "spin_in_its_sphere_in_HSE06": {"s": 0.002, "p": 0.002, "d": 0.001}, "isotropic_a_MHz": {"HSE06": 52.3, "DD-PBE0": 53.7, "r²SCAN": 79.0, "PBEsol": 158, "PBEsol on the mesh": 121}, "axial_b_MHz": {"HSE06": 2.93, "DD-PBE0": 2.99, "r²SCAN": 3.2, "PBEsol": 3.67, "PBEsol on the mesh": 3.07}, "principal_values_in_HSE06_MHz": [58.1, 49.5, 49.2], "axis_of_b_in_HSE06": "-0.65 0.17 0.74", "quadrupole_coupling_eQVzz/h_MHz": {"HSE06": 181, "DD-PBE0": 180, "r²SCAN": 171, "PBEsol": 174, "PBEsol on the mesh": 176}, "η_in_HSE06": 0.44}, {"nucleus": "¹⁷O", "count": 1, "place_Å": "-0.73 -1.75 0.67", "from_the_nearest_atom_with_the_most_spin_Å": 1.94, "neighbours": "1 Mo at 1.94 Å and 3 In at 2.27 to 2.31 Å", "spin_on_each_atom": {"HSE06": 0.045, "DD-PBE0": 0.046, "r²SCAN": 0.048, "PBEsol": 0.05, "PBEsol on the mesh": 0.043}, "spin_in_its_sphere_in_HSE06": {"p": 0.019}, "isotropic_a_MHz": {"HSE06": -1.13, "DD-PBE0": -1.09, "r²SCAN": -5.21, "PBEsol": 0.71, "PBEsol on the mesh": -2.19}, "core's_part_of_a_in_HSE06_MHz": 3.6, "axial_b_MHz": {"HSE06": -7.73, "DD-PBE0": -7.7, "r²SCAN": -7.36, "PBEsol": -7.2, "PBEsol on the mesh": -6.14}, "principal_values_in_HSE06_MHz": [-16.6, 7.96, 5.24], "axis_of_b_in_HSE06": "-0.34 0.94 0.03", "quadrupole_coupling_eQVzz/h_MHz": {"HSE06": 2.86, "DD-PBE0": 2.84, "r²SCAN": 2.76, "PBEsol": 2.46, "PBEsol on the mesh": 2.35}, "η_in_HSE06": 0.07}], "agreement_between_methods": {"about": "Each is against HSE06. The overlap is 1 − Σ|s − s′|/Σ(|s| + |s′|) over all atoms, and is 1 where their spins are the same. The counts and the mean are over the shells above that have a principal value of 5 MHz or more in HSE06, and the mean is of the changes' sizes, in the principal value whose axis lies nearest to that of HSE06's largest. DD-PBE0 has nearly HSE06's share of exact exchange in this host, so their agreement is little test.", "DD-PBE0": {"overlap_of_the_atoms'_spins": 1.0, "shells_with_the_same_sign_of_a": "8 of 8", "same_strongest_shell": true, "mean_change_in_the_largest_principal_value_percent": 1}, "r²SCAN": {"overlap_of_the_atoms'_spins": 0.98, "shells_with_the_same_sign_of_a": "8 of 8", "same_strongest_shell": false, "mean_change_in_the_largest_principal_value_percent": 26}, "PBEsol": {"overlap_of_the_atoms'_spins": 0.89, "shells_with_the_same_sign_of_a": "7 of 8", "same_strongest_shell": false, "mean_change_in_the_largest_principal_value_percent": 61}}, "host_crystal": {"space_group": "Ia-3", "primitive_cell_Å": ["5.0785 5.0785 5.0785", "5.0785 -5.0785 -5.0785", "-5.0785 5.0785 -5.0785"], "supercell_matrix": [[-1, 1, 0], [-1, -1, -2], [-1, -2, -1]], "nearest_image_Å": 14.4}, "run_times": ["a rough start in PBEsol or PBEsol+U, an HSE06 relaxation, and the couplings in HSE06 and then in the three other methods, and in PBEsol on a mesh, in VASP (161 atoms): 29,088 s on 32 vCPUs (AMD EPYC)."]}